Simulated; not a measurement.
{"formula": "MgBr2", "space_group": "P-3m1", "property": "band gap", "method": {"name": "HSE06, without phonons or spin–orbit coupling, but for the values that name the coupling", "program": "dft", "known_error": "In our tests on ten ionic halides to which it gave 4 to 6 eV, HSE06 was 1.1 to 2.6 eV narrower than the measured band gap."}, "notes": ["The change that spin–orbit coupling makes to the gap is from HSE06 made self-consistent with it."], "values": {"band_gap_eV": 5.58, "gap_type": "direct", "valence_top_at": "Γ", "conduction_bottom_at": "Γ", "least_direct_gap_eV": 5.58, "band_gap_with_spin_orbit_eV": 5.43, "least_direct_gap_with_spin_orbit_eV": 5.43}, "measured": ["Measured: band gap 8.2 eV."], "structure": {"cell": {"a": 3.828, "c": 6.262}, "sites": [["Mg", "1a", 0, 0, 0], ["Br", "2d", "1/3", "2/3", 0.2395]], "relaxed_in": "r²SCAN+rVV10", "starting_structure": "a calculated one from the Materials Project"}, "ground_state": {"method": "r²SCAN+rVV10", "program": "dft", "energy_above_hull_meV_per_atom": 0, "band_gap_eV": 5.12, "magnetic_order": "none"}, "run_times": {"this_property": ["HSE06 single point with band energies (3 atoms, 75 k-points, bands at 1 k-point): 7 s on 16 vCPUs (Intel Xeon).", "r²SCAN+SOC single point with band energies (3 atoms, 100 k-points, with a search for the band edges over many further k-points): 10 s on 4 vCPUs (AMD EPYC).", "HSE06+SOC single point (3 atoms, 75 k-points): 13 s on 16 vCPUs (AMD EPYC).", "r²SCAN single point, 2 runs (3 atoms): 4 s (576 k-points) and 5 s (144 k-points) on 4 vCPUs (AMD EPYC).", "r²SCAN single point with band energies, 2 runs (3 atoms, 144 k-points): 4 s (bands at 4 k-points) and 6 s (bands at 125 k-points) on 4 vCPUs (AMD EPYC).", "Together these used 7.3 vCPU-minutes."]}}